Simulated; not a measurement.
{"formula": "RbKIn2I4", "space_group": "P2/m", "property": "electric field gradients and quadrupole couplings", "method": {"name": "r²SCAN+rVV10", "program": "dft", "known_error": "In our tests on 74 crystals, 83 quadrupole couplings of various elements lay typically 10% from the measured ones, and within 25% four times in five, though small ones can be far off."}, "notes": ["The gradients are for atoms at rest. Vzz is the tensor's principal value of largest size. A coupling is the size of eQVzz/h, for the isotope's tabulated quadrupole moment Q (Stone, IAEA, INDC(NDS)-0833, 2021). A site's number counts its element's sites in the structure's order.", "Spin–orbit coupling is left out, which can move the gradients at and beside In and I. In our tests it moved some heavy elements' by next to nothing, and Bi's in Bi₂Se₃ by over half.", "The remaining notes are on the crystal's structure and ground state.", "The gap of a halide in r²SCAN+rVV10 is typically 25 to 35% too narrow, by our tests."], "caution": "Some of these results are doubtful; see the notes after them.", "structure": {"cell": {"a": 8.653, "b": 4.973, "c": 8.625, "beta": 109.35}, "sites": [["Rb", "1a", 0, 0, 0], ["K", "1f", 0, 0.5, 0.5], ["In", "1e", 0.5, 0.5, 0], ["In", "1g", 0.5, 0, 0.5], ["I", "2m", 0.255, 0, 0.7464], ["I", "2n", 0.259, 0.5, 0.2584]], "relaxed_in": "r²SCAN+rVV10", "starting_structure": "a calculated one from the Alexandria database"}, "values": {"sites": {"Rb": {"Vzz_1e21_V_per_m2": -0.45, "asymmetry": 0.84, "isotope": "87Rb", "quadrupole_coupling_size_MHz": 1.46, "highest_NQR_line_MHz": 0.809}, "K": {"Vzz_1e21_V_per_m2": -0.23, "asymmetry": 0.58, "isotope": "39K", "quadrupole_coupling_size_MHz": 0.329, "highest_NQR_line_MHz": 0.173}, "In1": {"Vzz_1e21_V_per_m2": -0.28, "asymmetry": 0.94, "isotope": "115In", "quadrupole_coupling_size_MHz": 5.24, "highest_NQR_line_MHz": 0.807}, "In2": {"Vzz_1e21_V_per_m2": -0.23, "asymmetry": 0.68, "isotope": "115In", "quadrupole_coupling_size_MHz": 4.3, "highest_NQR_line_MHz": 0.689}, "I1": {"Vzz_1e21_V_per_m2": -1.56, "asymmetry": 0.7, "Vzz_axis": "along its bonds to In and Rb", "isotope": "127I", "quadrupole_coupling_size_MHz": 25.9, "highest_NQR_line_MHz": 7.21}, "I2": {"Vzz_1e21_V_per_m2": 1.58, "asymmetry": 0.23, "Vzz_axis": "at 81° to its shortest bond (to In)", "isotope": "127I", "quadrupole_coupling_size_MHz": 26.2, "highest_NQR_line_MHz": 7.79}}}, "ground_state": {"method": "r²SCAN+rVV10", "program": "dft", "energy_above_hull_meV_per_atom": 47, "magnetic_order": "none"}, "notes_on_the_results": {"notes": ["By Löwdin's projections, I1's p orbital along the axis of Vzz holds 1.83 electrons, and the two across it 1.83 each on average; I2's p orbital along the axis of Vzz holds 1.83 electrons, and the two across it 1.83 each on average. These counts move charge from anions to cations, so they compare only between sites with like neighbours, and to about 0.03 electron. In our tests an imbalance of under 0.2 electron followed the gradient poorly.", "Where the asymmetry is near 1, Vzz's sign and axis say little."]}, "run_times": {"this_property": ["r²SCAN+rVV10 single point with electric field gradients (8 atoms, 120 k-points): 41 s on 4 vCPUs (Intel Xeon).", "r²SCAN+rVV10 single point (8 atoms, 120 k-points): 20 s on 4 vCPUs (AMD EPYC).", "Together these used 4.1 vCPU-minutes."]}}